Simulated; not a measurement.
{"formula": "Eu2SI2", "space_group": "R-3m", "property": "Bader charges", "method": {"name": "r²SCAN+rVV10, with Bader's analysis of the density", "program": "our DFT code", "known_error": "In our tests on over 100 crystals, our DFT code's and VASP's mean charges of an element differed by 0.01 e in the median, and by about 0.3 e at most, in perchlorates, where our DFT code's match a calculation with all the electrons."}, "notes": ["A Bader charge is not an oxidation state: in a salt it's usually smaller, and in an alloy it also counts how the atoms share the space.", "Our own script averages the atoms' charges, and gives any maximum of the density on a bond between two like atoms of a non-metal or metalloid to those atoms.", "The values leave out spin–orbit coupling.", "The remaining notes are on the crystal's structure and ground state.", "r²SCAN can make the volume of a compound of divalent Eu 5% too small.", "r²SCAN puts europium's filled 4f states too high, so the real gap may be much wider than r²SCAN's.", "r²SCAN+rVV10 can choose the wrong magnetic order, or give one to a crystal that really has none."], "caution": "The crystal's structure or ground state is in some doubt; see the notes after the results.", "values": {"mean_charges_e": {"Eu": 1.46, "S": -1.5, "I": -0.71}, "mean_basin_volumes_Å3": {"Eu": 20.9, "S": 32.7, "I": 49.0}}, "structure": {"cell": {"a": 4.344, "c": 31.715}, "sites": [["Eu", "6c", 0, 0, 0.3842], ["S", "3a", 0, 0, 0], ["I", "6c", 0, 0, 0.2203]], "relaxed_in": "r²SCAN+rVV10", "starting_structure": "a calculated one from the Alexandria database"}, "ground_state": {"method": "r²SCAN+rVV10", "program": "our DFT code", "energy_above_hull_meV_per_atom": 44, "magnetic_order": "ferromagnetic", "kind_of_order_is_decided_in_this_method": false}, "notes_on_the_results": {"notes": ["The remaining notes are on the crystal's structure and ground state.", "The magnetic order is undecided, since the lowest states are too close to rank with confidence."]}, "run_times": {"this_property": ["Our DFT code, r²SCAN+rVV10 single point with Bader charges (5 atoms, 722 k-points, spin-polarised): 22 s on 16 vCPUs (Intel Xeon)."]}}